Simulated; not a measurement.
{"material": "amorphous Pr₀.₉Sc₀.₁O₁.₅ on monolayer MoS₂", "family": "amorphous insulators on monolayer channels", "design": {"channel": "MoS2", "host": "Pr", "guest": "Sc", "share": 0.1, "nitrogen": 0}, "what": "one cell of amorphous Pr₀.₉Sc₀.₁O₁.₅", "formula": "Pr34Sc4O57", "method": "Quenched from the melt with the learned potential PET-MAD, which also gave the vibrations, and relaxed with its cell in r²SCAN (our DFT code). The gap with vibrations is from one snapshot, so its difference from the gap at rest is noisy. A gap is at Γ. It passes over one filled level for every 20 anions, and up to as many empty ones that are spread over fewer than ten atoms. The optical permittivity is from r²SCAN in VASP.", "check_against_measurements": {"summary": "This method failed its check, against 20 barriers for holes by photoemission on MoS₂ and WS₂ of one or more layers. A change of insulator was 1.31 eV off (root mean square), where 0.5 was allowed and predicting no change gives 1.28. The values were 1.0 eV off, and the worst, one each of TiO₂ and ZnO, 2.5 eV. Three changes of channel on silica were 0.95 eV off, against 0.57. Six conduction edges by internal photoemission were from 0.4 eV too low to 1.4 eV too high. These figures are from before hydrogen was tethered to the anions in the melt. The channel's gap, which the barrier for electrons subtracts, is unchecked, as are the density, the permittivity and the bonds.", "properties": {}}, "known_limit": "Where our DFT code holds a lanthanide's 4f shell in the core, it uses pslibrary's PAW files with an added f projector. That projector was set by agreement with VASP, so a repeat in VASP isn't wholly independent.", "caveats": ["The learned potential treated Pr as La. DFT has Pr with its 4f shell in the core, so the edges leave out any 4f levels.", "By our own rule, a cell is partly crystallised if its cations' strongest Bragg peak is over half a perfect crystal's. Glassy ones have 0.15 to 0.4 of it, and some lie between.", "The hybrid's gaps of these glasses can miss those of real films by about 2 eV either way. Silica's is 9.9 eV against a measured 8.9 (Afanas'ev and Stesmans, 2000)."], "quench_ps": 13.8, "partly_crystallised": true, "density_g_cm3": 5.871, "optical_permittivity_zz": 4.046, "gap_ev": {"r2scan": 3.587, "hse06": 4.526, "dielectric_dependent_pbe0": 5.231, "dielectric_dependent_pbe0_with_vibrations": 4.916}, "cations": {"Pr": {"anions_around": 5.882, "median_bond_angstrom": 2.409}, "Sc": {"anions_around": 4.75, "median_bond_angstrom": 2.089}}, "largest_force_left_ev_angstrom": 0.021, "structure_from_learned_potential": {"lattice_angstrom": [[11.974, 0.0, 0.0], [0.0, 11.974, 0.0], [0.0, 0.0, 11.974]], "sites_fractional": [["Pr", 0.3337, 0.4765, 0.4388], ["O", 0.6331, 0.0765, 0.6177], ["Pr", 0.7543, 0.179, 0.4938], ["Pr", 0.4679, 0.4542, 0.6985], ["O", 0.5201, 0.7527, 0.9975], ["Pr", 0.9027, 0.8796, 0.354], ["Pr", 0.4333, 0.96, 0.9418], ["O", 0.7665, 0.7555, 0.4885], ["O", 0.734, 0.6066, 0.9673], ["Sc", 0.8037, 0.4164, 0.7343], ["O", 0.3719, 0.3804, 0.8473], ["O", 0.8341, 0.2573, 0.0725], ["O", 0.2274, 0.6767, 0.0729], ["Pr", 0.1034, 0.8097, 0.1093], ["O", 0.1117, 0.1046, 0.6561], ["Pr", 0.9251, 0.6265, 0.8891], ["O", 0.7948, 0.2525, 0.6749], ["Pr", 0.0357, 0.3669, 0.9906], ["O", 0.2344, 0.3864, 0.0474], ["O", 0.0964, 0.2392, 0.8558], ["O", 0.9626, 0.4557, 0.6448], ["Pr", 0.5734, 0.6837, 0.454], ["O", 0.2507, 0.8283, 0.2568], ["Pr", 0.95, 0.5537, 0.2527], ["Pr", 0.1829, 0.759, 0.4243], ["Sc", 0.6976, 0.1508, 0.0408], ["O", 0.7644, 0.9983, 0.4348], ["Pr", 0.6961, 0.7178, 0.1244], ["O", 0.3475, 0.1782, 0.1586], ["O", 0.8863, 0.9678, 0.7055], ["O", 0.5644, 0.4849, 0.4493], ["Pr", 0.3904, 0.7659, 0.6544], ["O", 0.0207, 0.0211, 0.2816], ["O", 0.7268, 0.8371, 0.8129], ["Pr", 0.4138, 0.2665, 0.9946], ["O", 0.3865, 0.388, 0.2799], ["O", 0.3376, 0.6071, 0.7664], ["O", 0.5957, 0.2984, 0.0764], ["Sc", 0.8579, 0.9271, 0.881], ["Pr", 0.0265, 0.374, 0.4758], ["O", 0.7716, 0.8608, 0.2132], ["O", 0.7418, 0.5377, 0.2185], ["Pr", 0.2585, 0.2415, 0.7314], ["O", 0.487, 0.0922, 0.369], ["O", 0.3689, 0.6648, 0.4596], ["Pr", 0.3184, 0.0125, 0.2604], ["O", 0.3168, 0.1308, 0.8908], ["O", 0.462, 0.9317, 0.1691], ["Pr", 0.3979, 0.7491, 0.157], ["O", 0.4248, 0.9286, 0.7523], ["O", 0.7847, 0.588, 0.7294], ["O", 0.2035, 0.7561, 0.6246], ["Pr", 0.8877, 0.6333, 0.5775], ["O", 0.707, 0.2967, 0.3431], ["O", 0.5623, 0.7361, 0.2651], ["O", 0.9301, 0.8002, 0.9799], ["O", 0.0228, 0.9957, 0.8757], ["Pr", 0.6269, 0.6814, 0.8301], ["O", 0.0391, 0.882, 0.5027], ["Pr", 0.6181, 0.1905, 0.7696], ["O", 0.7889, 0.0797, 0.9069], ["O", 0.076, 0.2062, 0.1158], ["O", 0.1348, 0.5538, 0.4603], ["O", 0.5521, 0.1158, 0.9448], ["Pr", 0.4417, 0.0428, 0.5579], ["Pr", 0.9462, 0.1528, 0.7665], ["O", 0.2538, 0.9322, 0.0435], ["Pr", 0.53, 0.2499, 0.2622], ["Pr", 0.1069, 0.0799, 0.4628], ["O", 0.1855, 0.2608, 0.4195], ["Pr", 0.211, 0.3099, 0.2264], ["O", 0.5349, 0.8703, 0.5204], ["Pr", 0.7191, 0.9029, 0.6173], ["Pr", 0.1519, 0.0875, 0.9839], ["O", 0.9407, 0.5249, 0.0685], ["O", 0.6351, 0.3903, 0.7854], ["Pr", 0.616, 0.9488, 0.2985], ["O", 0.8559, 0.497, 0.4289], ["O", 0.4483, 0.2211, 0.6695], ["O", 0.0246, 0.7338, 0.2783], ["O", 0.8719, 0.404, 0.8787], ["O", 0.1084, 0.5269, 0.8705], ["O", 0.2824, 0.4155, 0.6195], ["Pr", 0.0725, 0.8889, 0.6963], ["O", 0.0004, 0.7069, 0.7208], ["O", 0.6779, 0.1008, 0.1934], ["O", 0.2788, 0.9789, 0.457], ["Pr", 0.7449, 0.426, 0.0385], ["Pr", 0.2813, 0.5432, 0.9457], ["Pr", 0.1553, 0.5684, 0.6801], ["O", 0.0158, 0.3734, 0.2716], ["Sc", 0.7076, 0.4577, 0.3646], ["O", 0.9385, 0.2005, 0.4438], ["O", 0.5442, 0.6427, 0.6565], ["Pr", 0.9209, 0.1894, 0.2329]]}, "structure_after_r2scan": {"lattice_angstrom": [[11.262, -0.375, 0.34], [-0.375, 12.525, 0.059], [0.34, 0.059, 11.817]], "sites_fractional": [["Pr", 0.3322, 0.4744, 0.4174], ["O", 0.6326, 0.0629, 0.6408], ["Pr", 0.7274, 0.1606, 0.4884], ["Pr", 0.4813, 0.4877, 0.6768], ["O", 0.4675, 0.6743, 0.9909], ["Pr", 0.919, 0.8869, 0.3598], ["Pr", 0.414, 0.9976, 0.9466], ["O", 0.7657, 0.7594, 0.4854], ["O", 0.7292, 0.6022, 0.9979], ["Sc", 0.8118, 0.4203, 0.7348], ["O", 0.3907, 0.3737, 0.8321], ["O", 0.8483, 0.2719, 0.0729], ["O", 0.2135, 0.6844, 0.0578], ["Pr", 0.0905, 0.8122, 0.0799], ["O", 0.1148, 0.092, 0.6606], ["Pr", 0.9299, 0.6095, 0.8956], ["O", 0.8001, 0.2555, 0.6676], ["Pr", 0.0308, 0.3607, 0.9893], ["O", 0.2445, 0.3884, 0.0565], ["O", 0.0709, 0.2388, 0.8403], ["O", 0.9756, 0.4691, 0.6483], ["Pr", 0.5665, 0.7005, 0.4457], ["O", 0.2232, 0.8203, 0.2445], ["Pr", 0.9709, 0.5469, 0.2671], ["Pr", 0.195, 0.7397, 0.4194], ["Sc", 0.7172, 0.1664, 0.0279], ["O", 0.7682, 0.9901, 0.4357], ["Pr", 0.7717, 0.7216, 0.1523], ["O", 0.3515, 0.1713, 0.168], ["O", 0.8923, 0.9491, 0.71], ["O", 0.5417, 0.5069, 0.4718], ["Pr", 0.4051, 0.7745, 0.7046], ["O", 0.0573, 0.0377, 0.2979], ["O", 0.697, 0.8445, 0.828], ["Pr", 0.4122, 0.2809, 0.9977], ["O", 0.399, 0.3733, 0.2745], ["O", 0.3462, 0.6033, 0.7725], ["O", 0.5993, 0.2965, 0.079], ["Sc", 0.8586, 0.91, 0.8855], ["Pr", 0.0032, 0.3728, 0.4806], ["O", 0.807, 0.9018, 0.202], ["O", 0.7496, 0.5391, 0.2477], ["Pr", 0.2593, 0.2648, 0.7278], ["O", 0.5388, 0.0938, 0.3954], ["O", 0.3742, 0.6568, 0.3603], ["Pr", 0.2798, 0.9995, 0.2403], ["O", 0.3099, 0.1496, 0.8947], ["O", 0.4574, 0.9305, 0.1481], ["Pr", 0.4038, 0.7446, 0.1664], ["O", 0.3746, 0.9426, 0.7662], ["O", 0.7906, 0.5874, 0.7472], ["O", 0.241, 0.7479, 0.6101], ["Pr", 0.8933, 0.649, 0.5806], ["O", 0.6954, 0.308, 0.3625], ["O", 0.5931, 0.7639, 0.2557], ["O", 0.8959, 0.7785, 0.9888], ["O", 0.0443, 0.9274, 0.8819], ["Pr", 0.6304, 0.6732, 0.8569], ["O", 0.0222, 0.8111, 0.5107], ["Pr", 0.5876, 0.2132, 0.749], ["O", 0.8374, 0.0699, 0.9233], ["O", 0.0745, 0.1978, 0.1067], ["O", 0.1245, 0.5545, 0.4249], ["O", 0.565, 0.1382, 0.9305], ["Pr", 0.4275, 0.0278, 0.5611], ["Pr", 0.9258, 0.1377, 0.7456], ["O", 0.2272, 0.9647, 0.0493], ["Pr", 0.5307, 0.2351, 0.2637], ["Pr", 0.1201, 0.1147, 0.4689], ["O", 0.1869, 0.291, 0.4337], ["Pr", 0.2082, 0.296, 0.2256], ["O", 0.5127, 0.8573, 0.5391], ["Pr", 0.7106, 0.894, 0.624], ["Pr", 0.1175, 0.0875, 0.9575], ["O", 0.9503, 0.5166, 0.0805], ["O", 0.6338, 0.3949, 0.7348], ["Pr", 0.6287, 0.956, 0.2747], ["O", 0.8529, 0.5019, 0.4498], ["O", 0.4267, 0.2, 0.6392], ["O", 0.9629, 0.7322, 0.2418], ["O", 0.8548, 0.4152, 0.8908], ["O", 0.1136, 0.5149, 0.8712], ["O", 0.2895, 0.4322, 0.6115], ["Pr", 0.0911, 0.8803, 0.688], ["O", 0.0193, 0.7038, 0.733], ["O", 0.701, 0.1169, 0.1855], ["O", 0.2687, 0.9918, 0.4442], ["Pr", 0.7475, 0.4359, 0.075], ["Pr", 0.2955, 0.5519, 0.9574], ["Pr", 0.1616, 0.5674, 0.6867], ["O", 0.0095, 0.3592, 0.2737], ["Sc", 0.6968, 0.4609, 0.3909], ["O", 0.9327, 0.1937, 0.4489], ["O", 0.5669, 0.6696, 0.661], ["Pr", 0.913, 0.1814, 0.2356]]}, "run_times": ["r²SCAN and HSE06 on the channel in our DFT code, 2 runs (3 to 12 atoms): 8 to 30 s each on 16 vCPUs (AMD EPYC, Intel Xeon).", "melt, quench and vibrations of the glass with PET-MAD, 6 runs (95 atoms): 1,530 to 3,794 s each on 4 vCPUs (AMD EPYC).", "r²SCAN relaxation of the glass in our DFT code, 6 runs (95 atoms): 206 to 412 s each on 16 vCPUs (AMD EPYC).", "levels of the glass in our DFT code, once with HSE06 and twice with dielectric-dependent PBE0, 6 runs (95 atoms): 290 to 715 s each on 16 vCPUs (AMD EPYC, Intel Xeon).", "melt and quench of the film with PET-MAD, 16 runs (112 atoms): 1,298 to 3,862 s each on 4 vCPUs (AMD EPYC, Intel Xeon).", "relaxation of the sheet on the film with PET-MAD and D3, 16 runs (148 atoms): 189 to 588 s each on 4 vCPUs (AMD EPYC, Intel Xeon).", "r²SCAN+rVV10 relaxation of the stack in our DFT code, 16 runs (148 atoms): 79 to 340 s each on 16 vCPUs (AMD EPYC, Intel Xeon)."]}